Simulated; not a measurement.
{"film": "NiSi", "face": "NiSi(010)", "precursor": "Ni(iPr-amd)2", "co_reactants": ["SiCl4", "H2"], "abbreviations": {"HiPr-amd": "N,N'-diisopropylacetamidine, C8H18N2", "iPr-amd": "N,N'-diisopropylacetamidinate, C8H17N2"}, "about": "A calculated cycle of thermal atomic layer deposition (ALD), in growth on one face of the film itself, so it says nothing of nucleation on another material. Its values are calculated, and use a measurement only where they say so. The precursor and the process may never have been tried, and volatility wasn't calculated. * marks an adsorbed species, (g) a gas and (s) a solid. Formulas show which atoms are joined, and no multiple bonds.", "caveat": "In rev-vdW-DF2's tests of this slab with Cl, CO and an adatom, a finer k-mesh than the energies' moved an energy of adsorption by up to 0.01 eV (0.9%), a wider cell (where the site was the same) by 0.05 eV (3.9%), and more held layers by 0.03 eV (2.3%), where the percentages are of those energies' mean size. Large adsorbates in the wide cell also shift the top atoms sideways, by up to 0.5 Å, which those tests don't cover. ", "series": ["Thermal ALD on NiSi(010) with SiCl4 and then H2, in which the metal's precursor changes", "Thermal ALD on NiSi(010) from Ni(iPr-amd)2, in which the co-reactant changes", "Thermal ALD from Ni(iPr-amd)2 and SiCl4 and then H2, in which the film or its face changes"], "conditions": "Ni(iPr-amd)2 at 10 Pa for 2 s, then SiCl4 at 100 Pa for 10 s, then H2 at 100 Pa for 10 s, each followed by 5 s in vacuum.", "method": {"slab": "The slab was cut from the crystal at rev-vdW-DF2's lattice (a = 5.156, b = 3.364, c = 5.600 Å), and is 6.7 Å thick, with its lowest 40% of atoms held and Ni and Si outermost. In rev-vdW-DF2 its surface energy is 16% above that of the lowest face that was tried, (111), at chemical potentials midway between those of the film's equilibria with its two neighbouring solids.", "dft": "Plane-wave PAW DFT in our DFT code. Each adsorbed fragment and each step was calculated alone on a slab about 11 to 14 Å wide. Learned potentials proposed poses and paths, and rev-vdW-DF2 gave the structures and the adsorbates' harmonic vibrations. r²SCAN+rVV10, optB88-vdW and RPBE are single points on those. optB88-vdW is close kin to rev-vdW-DF2, so their agreement shows little. RPBE has no dispersion, and can leave a molecule unbound on those structures, which acts as a false barrier to its landing, so its kinetics means little for bulky precursors.", "network": "The steps were listed by rule: the loss of each ligand, the scissions of small fragments, chosen transfers of H and of ligands, and the ways to volatile products. A step outside that list may be faster. A metal complex or silane that any of our cycles doses is taken only in the pose in which it lands, even where a step makes it on the face. Some have a form that is lower by 0.2 to about 2 eV, so such a step can be far too slow. A larger ligand breaks down only by the one or two routes that a rough search with the learned potential PET-MAD found easiest, and takes H in one order. That choice matters: for one Ru precursor, adding other cycles' carbon fragments cut the growth 7 to 600 times, and the precursor's own deposition thousands of times.", "rates": "Harmonic transition-state theory, on the adsorbates' own modes less a saddle's lowest, with those under 50 cm⁻¹ raised to that, and ideal gases with their full entropy. There's no tunnelling, and equivalent paths count once. Diffusion and a molecule's landing in its adsorbed state are assumed to have no barrier. An atom joins or leaves a solid, with no barrier, as a bare adatom. On a flat face a lone one usually lies well above the solid, so the last ligand may leave more easily at a real step or island. A metal atom can also do so with one of the face's O, as at a kink, and in a further run with one halogen. Either can give etching, which may or may not be real. Where DFT's layers of a compound film's own elements, or of Al or Zn, gather into islands, atoms also pass straight between those and the solids, which can speed etching as well as growth, though a step's values are a lone adatom's. Other atoms first have to leave theirs.", "simulation": "Our own mean-field rate equations, with 15 sites a nm² and nothing fitted to measurements, ran from the clean face for up to 100 cycles. Residues can go on building up for thousands, so even a growth that isn't marked as still changing may later fall, or stop. By-products never return, one with a metal, Si or B but no C or H leaves no faster than its vapour pressure in that functional allows (where it isn't also a reactant, and the calculated solids and 100 Pa of O2 can make it up; RPBE's is often many powers of ten above the others', and can give false etching), and the face keeps its structure. In a cycle, residues stay on top and block the face, and a solid that their chemical potentials favour is only noted. The precursor was also run by itself, on the steps that all its cycles on this face share, and once more with its metal's carbides, nitrides, oxides and phosphides free to grow and one atomic layer of the film within reach. Any carbon of its own can also become graphite, with no barrier, in a third such run, and in no other. In those three its own O, and its N except on a nitride, are crowded as its other fragments are. No other solid has a surface of its own, so the model can miss the growth of an oxide that ends a real window. The cycles ended sooner only where they repeated exactly, or were very slow to integrate. Any others are marked as still changing if their deposit varied by over 5% plus 0.005 atoms a nm² in the last 30, unless they swing. A swing's mean can depend on the time steps. The metal and each calculated compound of the film's two elements can grow, with no barrier to nucleation or to mixing, though a bare metal atom reaches a compound only through its pure solid, and one atomic layer of the earlier film can react in each cycle, or in the whole of a reactant's run by itself. Many windows rest on that depth. Si or B that nothing takes up stays adsorbed, so its dose limits itself by assumption. Bare foreign adatoms that are under 1e-20 a site name no solid, unless the face also holds islands of them, or bare carbon chains.", "crowding": "A fragment's binding weakens as in DFT's layers of it, or of one with the same two or more atoms other than H, and steeply beyond the densest, which a small cell can make too sharp for a large ligand. Any other, and NH3, is raised by the layer's spreading pressure times its van der Waals footprint, and if it's volatile by at most its binding. Any attraction in DFT's layers is left out, unless single atoms gather into islands. A gas with a calculated vapour pressure counts as volatile above 1e-4 Pa, a sharp switch that can itself start or stop the growth. Only this cycle's own layers lend their curves, so another cycle on this face may crowd the same fragment differently. A molecule that may lie on top of the layer takes almost no room, so one that evaporates slowly can pile up past a layer. A metal complex's saddle is raised as its reactants are, and any other by the mean of its two sides. There are no hydrogen bonds between unlike species, so NH3 and H2O are hindered too much. In 5678 of our rev-vdW-DF2 calculations of a fragment or a saddle in a layer of another, made after this rule was chosen, the mean rise was 0.52 eV, and 0.80 eV by this rule, whose mean error was 0.50 eV (77% of the rises' mean size). 40% of those layers were of O, CO, Cl or F, and 75% on pure metals. A full layer can jam, since a step's products need their whole size in it, which can give a false lack of growth. Growth can be very sensitive to those sizes: making one residue 7% smaller cut one cycle's a hundredfold, and giving fragments that differ only in H their own sizes, in place of one, moved some onsets by over 200 K, in several functionals alike. The model also assumes that H crowds only H, that bare metal atoms crowd only each other, that a co-reactant's own O, N, halogen, Si, B, Al or Zn species crowd only each other (but for O beside a halide or oxide precursor), and that all the rest crowd each other. In DFT's layers those groups do crowd each other. The assumption stands in for a real layer's defects and for reactions on top of it, so the groups' amounts can add up to more than a real face holds. One further run has a single group. Where a layer was calculated in two cells, and its lone fragment binds more strongly in the wider one than in the narrower, that gain is left out, as is any smaller repulsion."}, "checks_against_measurements": ["This model missed our pass mark against published processes (70% of each outcome right, and temperatures within 50 K, better than guessing their median and 75% in order). So did an earlier version, whose cases guided its changes. It ran at its own doses, on flat faces, and is fitted to no case, but wasn't built blind to any. Growth counted, self-limited or not, at any temperature that the paper tried, unless one foreign solid stayed favoured. The figures are rev-vdW-DF2's. Its new cases are too few for a pass. Of 6 processes that grew the metal, it grew it in 3, but all of those are just old cases with one more dose. In 6 that grew an oxide or a nitride, it grew no metal, but nothing else either. For 7 precursors, its temperatures of decomposition were a mean 219 K from the published ones (42% of the absolute temperature; +162 K with its sign), or 120 K (23%; +40 K) if their carbon can become graphite, against 85 K for guessing their median. Many of the published ones are only upper bounds, and one is disputed. On the old cases, which are no test of the changes, it grew the metal in 19 of the 24 that did (RPBE in 4, and rev-vdW-DF2 in 2 if every adsorbate crowds every other), and wrongly in 3 of the 11 that didn't. It was off by 78 K (16%; +58 K) in 18 lowest reported temperatures of growth, against 47 K for guessing, and by 267 K (50%; +255 K) in 8 of decomposition, or 126 K (24%; +37 K) with graphite, against 86 K. Temperatures outside 50 to 650 °C count as those ends, and without graphite 9 of the 15 precursors didn't decompose below 650 °C. Most of the processes that grew the metal burn the ligands of Ru, Rh or Ir, and none confirms the model's growth from a chloride, or of a silicide or an aluminide.", "The model also missed our pass mark on published processes for Co, Cu, Ni, Pt, W and four nitrides, with no silicide or aluminide among them. They were listed beforehand, but the model was then changed after runs on closely related cycles, and a few weren't calculated. In rev-vdW-DF2 it grew the metal in 13 of 15 that did (7 if every adsorbate crowds every other, and 4 in RPBE), though two of those were only a Cu precursor's own decomposition. The count stayed at 13 until more of nitrogen's steps were added, which made it 14, but that came after these results had been seen, so the gain is no test. It grew the metal in just 2 of 12 more that had been set aside as poorer tests. It grew a conducting nitride in 2 of 10 that did, and only from 450 °C. Of 28 that gave an oxide, another nitride or nothing, it wrongly grew the conductor in 11 (4 with that crowding), and nothing in 14. With O₂ or O₃ as the only co-reactant, all 12 processes of Co, Cu, Ni and W really gave oxides, but it gave the metal in 7. It was off by a mean 122 K (23% of the absolute temperature; +89 K with its sign) in 11 lowest reported temperatures of growth, most of all on the nitrides, against 79 K for guessing their median. In 11 temperatures of decomposition, many only bounds and none on Cu or Ni, it was off by 264 K (51%; +264 K), or 135 K (26%; +84 K) with graphite, against 66 K. Those figures count as 650 °C the 2 that didn't grow below that, and the 7 that didn't decompose (1 with graphite).", "Against the tabulated enthalpies of 26 whole reactions of 12 precursors (halides, carbonyls and RuO₄), for each molecule of precursor, the mean absolute error was 1.57 eV (47% of the mean size) in rev-vdW-DF2, 1.59 (47%) in r²SCAN+rVV10, 1.94 (57%) in optB88-vdW and 1.76 (52%) in RPBE. Every one was too far uphill in every method, so the methods' spread doesn't show this error. VASP repeated three of them in all but RPBE, and was a further 0.05 to 0.36 eV uphill (2% to 13% of the error). In rev-vdW-DF2, 93 differences between them of over 0.3 eV (5.1 on average) were 15% off, and 95% had the right sign. So rev-vdW-DF2 missed our pass mark (0.5 eV and 15%). For 3 that burn two precursors' ligands, the mean absolute error was 5.53 eV (8.9% of the mean size) in rev-vdW-DF2, 4.46 (7.1%) in r²SCAN+rVV10, 5.67 (9.1%) in optB88-vdW and 4.88 (7.8%) in RPBE. So rev-vdW-DF2 missed our pass mark (the same).", "Against 15 barriers of small molecules on Ru, Rh, Ir and NiAl, derived from measurements (three are those of functionals that match molecular beams, one of them RPBE), the mean absolute error was 0.41 eV (46% of the mean size) in rev-vdW-DF2, 0.50 (55%) in r²SCAN+rVV10, 0.35 (39%) in optB88-vdW and 0.16 (18%) in RPBE. On average rev-vdW-DF2 put the 7 from the gas 0.56 eV (77%) too low, the 5 splittings on the surface 0.29 eV (31%) too low and the 3 recombinations 0.28 eV (22%) too high. In rev-vdW-DF2, 29 differences between them of over 0.2 eV (0.87 on average) were 58% off, and 86% had the right sign. So rev-vdW-DF2 missed our pass mark (0.2 eV and 25%, with differences under 50% off and 85% right in sign). RPBE met it. Trends between faces are barely tested. No measured case had a halogen, a precursor or a large ligand, or was on Mo or a silicide.", "Against 9 binding energies of H, O and small molecules on Ru, Rh and Ir, derived from measurements, the mean absolute error was 0.33 eV (29% of the mean size) in rev-vdW-DF2, 0.49 (43%) in r²SCAN+rVV10, 0.33 (29%) in optB88-vdW and 0.29 (25%) in RPBE. In rev-vdW-DF2, all of them were too strong. RPBE's error is mostly that of NH₃ and two alkanes, which it binds too weakly or not at all. In rev-vdW-DF2, 7 differences between them of over 0.2 eV (0.61 on average) were 25% off, and 100% had the right sign. So rev-vdW-DF2 missed our pass mark (0.2 eV and 25%, with differences under 50% off and 85% right in sign). Trends between faces are barely tested. No measured case had a halogen, a precursor or a large ligand, or was on Mo or a compound."], "this_network": {"fragments": 107, "steps": {"with a saddle": 147, "with no saddle on their lowest proposed path": 2, "with an estimated top": 3, "dropped, since a fragment of theirs falls apart by itself": 1}, "layers": 18}, "how_steps_are_given": "Each functional's list is the reaction energy and the barrier (electronic, in eV), and log10 of the rate constant per second at 200, 300 and 400 °C. All are for the bare face, and count from reactants that lie apart, so crowding changes them. A rate is the constant times each reactant's coverage, and a landing's is for one site at its dose's pressure. The bonds and the prefactor are rev-vdW-DF2's, and the prefactor goes with the electronic barrier at 300 °C. The lists of fastest steps rank only scissions, chosen transfers and desorption, and not additions or most other reverse steps, which may be faster.", "cycle": {"simulation": "rev-vdW-DF2's at 325 °C", "outcome": "self-limited growth, off the film's composition, with solid Si3N4 favoured", "its last cycle's balance for each Ni atom, to two figures, without traces but with side reactions, which an endless supply of gas can make huge": "Ni(iPr-amd)2(g) + 0.48 SiCl4(g) + 1.5 H2(g) → 0.43 Ni2Si(s) + 1.1 CH3CH(CH3)NCHCH3(g) + 0.73 CH3CH(CH3)NCCH2(g) + 0.69 CH3CHCH2(g) + 0.48 CH3CCH(g) + 0.59 CH3CN(g) + 0.83 C2H4(g) + 0.23 C2H2(g) + 1.9 HCl(g) + 1.6 NH3(g)", "route": "One closed route along that cycle's net flows, for one unit of Ni2Si. Others run beside it, so its net reaction needn't be the balance.", "net": {"reaction": "2 Ni(iPr-amd)2(g) + SiCl4(g) + 8 H2(g) → Ni2Si(s) + 4 CH3CH(CH3)NCHCH3(g) + 4 CH3CHCH2(g) + 4 HCl(g) + 4 NH3(g)", "electronic energy, and free energy at 200, 300 and 400 °C with each gas at 1 bar, in eV": {"rev-vdW-DF2": [0.76, -4.22, -5.36, -6.45], "r²SCAN+rVV10": [1.03, -3.96, -5.09, -6.18], "optB88-vdW": [1.42, -3.56, -4.69, -5.79], "RPBE": [-2.78, -7.77, -8.9, -10.0]}, "agreement": "The functionals agree on the sign at 300 °C, where they differ by up to 4.21 eV, or 70% of its mean size.", "by_other_methods": {"about": "Enthalpy at 298 K, partly from measurement. The gases and the solid's free atoms are in each method, in Gaussians, with rev-vdW-DF2's vibrations. The atoms condense by their elements' measured enthalpies of sublimation (CRC Handbook, 2000), and a compound forms from its elements in rev-vdW-DF2. It has no spin–orbit coupling, whose lowering of a heavy atom would put deposition further downhill. No rate or simulation uses it. Against the tabulated enthalpies of 12 reductions of gaseous halides and oxides by H₂, the mean absolute error was 0.46 eV (20% of the mean size) in ωB97M-V, 0.55 (23%) in ωB97M(2) and 0.35 (15%) in CCSD(T). So ωB97M-V missed our pass mark (0.5 eV and 15%). On the 26 reactions by which the slabs' methods were checked, the mean absolute error was 0.72 eV (21% of the mean size) in ωB97M-V, 0.85 (25%) in ωB97M(2) and 0.32 (9.4%) in CCSD(T). On the 3 that burn ligands, the mean absolute error was 1.68 eV (2.7% of the mean size) in ωB97M-V, 1.68 (2.7%) in ωB97M(2) and 0.32 (2.1%) in CCSD(T) (on the 1 that gave a value). No scored case had Rh or Ir. The double hybrid ωB97M(2) can break down on Ni and Co complexes: it gives 4.0 eV for Ni(CO)4 → Ni + 4 CO, over twice CCSD(T)'s 1.9. No scored case had Co.", "enthalpy_at_25_°C_eV": {"ωB97M-V": 0.53, "ωB97M(2)": 1.18}}}, "doses": [{"dose": "Ni(iPr-amd)2", "sum": "2 Ni(iPr-amd)2(g) → 2 Ni* + 4 CH3CH(CH3)NCHCH3(g) + 4 CH2CCH* + 6 H2(g) + 4 N*", "steps": [{"step": "Ni(iPr-amd)2(g) → Ni(iPr-amd)2*", "times": "2", "rev-vdW-DF2": [-4.24, 0.0, 3.6, 3.6, 3.6], "r²SCAN+rVV10": [-4.64, 0.0, 3.6, 3.6, 3.6], "optB88-vdW": [-4.41, 0.0, 3.6, 3.6, 3.6], "RPBE": [0.0, 0.4, -0.7, -1.4]}, {"step": "Ni(iPr-amd)2* → Ni(iPr-amd)* + iPr-amd*", "times": "2", "rev-vdW-DF2": [-2.22, 0.11, 10.6, 10.8, 11.0], "r²SCAN+rVV10": [-2.45, 0.02, 11.6, 11.7, 11.7], "optB88-vdW": [-1.96, 0.29, 8.6, 9.2, 9.6], "RPBE": [0.0, 13.0, 12.9, 12.8], "bonds_at_the_saddle": "Ni–N 2.11 Å", "log10_prefactor": 11.8}, {"step": "Ni(iPr-amd)* → Ni* + iPr-amd*", "times": "2", "rev-vdW-DF2": [-0.06, 2.6, 4.4, 5.6], "r²SCAN+rVV10": [-0.13, 1.1, 1.3, 3.3, 4.7], "optB88-vdW": [-0.14, 0.87, 3.7, 5.3, 6.4], "RPBE": [-0.5, 1.9, 3.5], "bonds_at_the_saddle": "Ni–N 3.81 Å", "log10_prefactor": 13.0}, {"step": "iPr-amd* → CH3CH(CH3)NCCH3* + CH3CH(CH3)N*", "times": "4", "rev-vdW-DF2": [-0.78, 0.8, 4.7, 6.1, 7.1], "r²SCAN+rVV10": [-0.92, 0.81, 4.6, 6.0, 7.0], "optB88-vdW": [-0.82, 5.2, 6.5, 7.4], "RPBE": [-0.73, 0.94, 3.2, 4.8, 6.0], "bonds_at_the_saddle": "C–N 2.13 Å", "log10_prefactor": 13.1}, {"step": "CH3CH(CH3)N* → CH3C(CH3)N* + H*", "times": "4", "rev-vdW-DF2": [0.19, 1.03, 3.7, 5.3, 6.4], "r²SCAN+rVV10": [0.14, 1.08, 3.0, 4.8, 6.0], "optB88-vdW": [0.19, 1.03, 3.6, 5.2, 6.4], "RPBE": [0.1, 1.08, 3.0, 4.8, 6.0], "bonds_at_the_saddle": "C–H 1.61 Å", "log10_prefactor": 14.3}, {"step": "CH3C(CH3)N* → CH3C(CH2)N* + H*", "times": "4", "rev-vdW-DF2": [-0.14, 0.78, 5.1, 6.3, 7.1], "r²SCAN+rVV10": [-0.32, 0.79, 5.1, 6.2, 7.1], "optB88-vdW": [-0.12, 0.79, 5.0, 6.2, 7.0], "RPBE": [0.2, 0.99, 3.0, 4.5, 5.6], "bonds_at_the_saddle": "C–H 1.58 Å", "log10_prefactor": 13.2}, {"step": "CH3C(CH2)N* → CH2C(CH2)N* + H*", "times": "4", "rev-vdW-DF2": [-0.12, 0.67, 6.5, 7.5, 8.2], "r²SCAN+rVV10": [-0.26, 0.65, 6.7, 7.7, 8.4], "optB88-vdW": [-0.09, 0.77, 5.4, 6.6, 7.5], "RPBE": [0.02, 0.8, 5.1, 6.4, 7.2], "bonds_at_the_saddle": "C–H 1.57 Å", "log10_prefactor": 13.4}, {"step": "CH2C(CH2)N* → CH2C(CH)N* + H*", "times": "4", "rev-vdW-DF2": [0.55, 1.2, 1.7, 3.7, 5.1], "r²SCAN+rVV10": [0.51, 1.24, 1.2, 3.2, 4.7], "optB88-vdW": [0.56, 1.25, 1.1, 3.2, 4.6], "RPBE": [0.66, 1.31, 0.4, 2.6, 4.2], "bonds_at_the_saddle": "C–H 2.02 Å", "log10_prefactor": 14.2}, {"step": "CH3CH(CH3)NCCH3* + H* → CH3CH(CH3)NCHCH3*", "times": "4", "rev-vdW-DF2": [0.01, 5.2, 6.5, 7.5], "r²SCAN+rVV10": [0.09, 0.85, 4.2, 5.7, 6.7], "optB88-vdW": [0.04, 0.79, 4.8, 6.2, 7.2], "RPBE": [0.01, 0.8, 4.7, 6.1, 7.1], "bonds_at_the_saddle": "C–H 1.82 Å", "log10_prefactor": 13.1}, {"step": "CH3CH(CH3)NCHCH3* → CH3CH(CH3)NCHCH3(g)", "times": "4", "rev-vdW-DF2": [2.2, 2.2, -3.6, 0.3, 3.1], "r²SCAN+rVV10": [2.57, 2.57, -7.6, -3.0, 0.3], "optB88-vdW": [2.23, 2.23, -3.9, 0.0, 2.8], "RPBE": [0.8, 0.8, 11.3, 12.6, 13.1], "log10_prefactor": 19.7}, {"step": "CH2C(CH)N* → CH2CCH* + N*", "times": "4", "rev-vdW-DF2": [-0.86, 1.38, -0.6, 1.9, 3.7], "r²SCAN+rVV10": [-1.09, 1.48, -1.6, 1.1, 3.0], "optB88-vdW": [-0.89, 1.34, -0.1, 2.3, 4.0], "RPBE": [-0.83, 0.0, 2.4, 4.1], "bonds_at_the_saddle": "C–N 2.19 Å", "log10_prefactor": 14.1}, {"step": "2 H* → H2*", "times": "6", "rev-vdW-DF2": [0.8, 1.15, 1.7, 3.8, 5.2], "r²SCAN+rVV10": [1.01, 1.35, -0.4, 2.0, 3.7], "optB88-vdW": [0.84, 1.24, 0.8, 3.0, 4.6], "RPBE": [0.77, 1.17, 1.5, 3.6, 5.1], "bonds_at_the_saddle": "H–H 1.38 Å", "log10_prefactor": 13.9}, {"step": "H2* → H2(g)", "times": "6", "rev-vdW-DF2": [0.1, 0.1, 13.0, 13.1, 13.1], "r²SCAN+rVV10": [0.2, 0.2, 13.0, 13.1, 13.1], "optB88-vdW": [0.05, 0.05, 13.0, 13.1, 13.1], "RPBE": [-0.11, 0.0, 13.0, 13.1, 13.1], "log10_prefactor": 13.9}]}, {"dose": "SiCl4", "sum": "2 Ni* + SiCl4(g) → Ni2Si(s) + 4 Cl*", "steps": [{"step": "SiCl4(g) → SiCl4*", "rev-vdW-DF2": [-0.39, 0.0, 4.8, 4.8, 4.7], "r²SCAN+rVV10": [-0.46, 0.0, 4.8, 4.8, 4.7], "optB88-vdW": [-0.5, 0.0, 4.8, 4.8, 4.7], "RPBE": [0.28, 0.28, -1.5, -0.7, -0.1]}, {"step": "SiCl4* → SiCl3* + Cl*", "rev-vdW-DF2": [-1.26, 0.47, 7.4, 8.2, 8.8], "r²SCAN+rVV10": [-1.45, 0.51, 6.9, 7.9, 8.5], "optB88-vdW": [-1.21, 0.51, 7.0, 7.9, 8.6], "RPBE": [-0.81, 0.82, 3.6, 5.1, 6.2], "bonds_at_the_saddle": "Si–Cl 2.15 Å", "log10_prefactor": 12.4}, {"step": "SiCl3* → SiCl2* + Cl*", "rev-vdW-DF2": [-0.71, 0.1, 11.0, 11.2, 11.3], "r²SCAN+rVV10": [-0.87, 0.12, 10.9, 11.1, 11.2], "optB88-vdW": [-0.66, 0.17, 10.3, 10.6, 10.8], "RPBE": [-0.67, 0.31, 8.8, 9.4, 9.8], "bonds_at_the_saddle": "Si–Cl 2.67 Å", "log10_prefactor": 12.1}, {"step": "SiCl2* → SiCl* + Cl*", "rev-vdW-DF2": [-0.34, 0.41, 8.3, 9.1, 9.6], "r²SCAN+rVV10": [-0.32, 0.52, 7.1, 8.1, 8.8], "optB88-vdW": [-0.3, 0.41, 8.3, 9.1, 9.6], "RPBE": [-0.4, 0.43, 8.1, 8.9, 9.4], "bonds_at_the_saddle": "Si–Cl 2.30 Å", "log10_prefactor": 12.7}, {"step": "SiCl* → Cl* + Si*", "rev-vdW-DF2": [0.02, 0.48, 7.3, 8.2, 8.8], "r²SCAN+rVV10": [-0.08, 0.54, 6.7, 7.7, 8.4], "optB88-vdW": [0.05, 0.48, 7.3, 8.2, 8.8], "RPBE": [0.17, 5.7, 6.9, 7.7], "bonds_at_the_saddle": "Si–Cl 2.17 Å", "log10_prefactor": 12.4}, {"step": "Ni* → Ni(s)", "times": "2", "reaction_energy_eV": {"rev-vdW-DF2": 0.43, "r²SCAN+rVV10": 0.46, "optB88-vdW": 0.39, "RPBE": 0.47}}, {"step": "1/2 Ni(s) + Si* → 1/2 NiSi2(s)", "times": "4", "reaction_energy_eV": {"rev-vdW-DF2": -0.22, "r²SCAN+rVV10": -0.22, "optB88-vdW": -0.22, "RPBE": -0.21}}, {"step": "0.62 NiSi2(s) → 0.02 Ni31Si12(s) + Si*", "times": "3.226", "reaction_energy_eV": {"rev-vdW-DF2": -0.07, "r²SCAN+rVV10": -0.06, "optB88-vdW": -0.05, "RPBE": -0.07}}, {"step": "0.1154 Ni31Si12(s) + Si* → 1.192 Ni3Si2(s)", "times": "0.5591", "reaction_energy_eV": {"rev-vdW-DF2": -0.38, "r²SCAN+rVV10": -0.39, "optB88-vdW": -0.34, "RPBE": -0.36}}, {"step": "2 Ni3Si2(s) → 3 Ni2Si(s) + Si*", "times": "1/3", "reaction_energy_eV": {"rev-vdW-DF2": -0.01, "r²SCAN+rVV10": -0.02, "optB88-vdW": -0.03, "RPBE": -0.02}}]}, {"dose": "H2", "sum": "4 CH2CCH* + 14 H2(g) + 4 Cl* + 4 N* → 4 CH3CHCH2(g) + 4 HCl(g) + 4 NH3(g)", "steps": [{"step": "H2(g) → H2*", "times": "14", "rev-vdW-DF2": [-0.1, 0.0, 4.6, 4.6, 4.6], "r²SCAN+rVV10": [-0.2, 0.0, 5.6, 5.4, 5.3], "optB88-vdW": [-0.05, 0.0, 4.1, 4.2, 4.3], "RPBE": [0.11, 0.11, 2.4, 2.8, 3.1]}, {"step": "H2* → 2 H*", "times": "14", "rev-vdW-DF2": [-0.8, 0.35, 9.9, 10.4, 10.8], "r²SCAN+rVV10": [-1.01, 0.33, 10.0, 10.5, 10.8], "optB88-vdW": [-0.84, 0.4, 9.4, 10.0, 10.4], "RPBE": [-0.77, 0.39, 9.4, 10.0, 10.4], "bonds_at_the_saddle": "H–H 1.38 Å", "log10_prefactor": 13.5}, {"step": "CH2CCH* + H* → CH3CCH*", "times": "4", "rev-vdW-DF2": [0.06, 1.0, 3.1, 4.9, 6.1], "r²SCAN+rVV10": [1.17, 1.3, 3.4, 4.9], "optB88-vdW": [0.05, 0.99, 3.2, 5.0, 6.3], "RPBE": [-0.16, 0.92, 4.0, 5.6, 6.8], "bonds_at_the_saddle": "C–H 1.62 Å", "log10_prefactor": 13.7}, {"step": "CH3CCH* + H* → CH3CHCH*", "times": "4", "rev-vdW-DF2": [0.14, 0.82, 4.6, 6.0, 7.0], "r²SCAN+rVV10": [0.22, 0.95, 3.3, 4.9, 6.1], "optB88-vdW": [0.16, 0.84, 4.4, 5.8, 6.9], "RPBE": [0.14, 0.85, 4.3, 5.8, 6.8], "bonds_at_the_saddle": "C–H 1.54 Å", "log10_prefactor": 13.3}, {"step": "CH3CHCH* + H* → CH3CHCH2*", "times": "4", "rev-vdW-DF2": [-0.46, 6.0, 7.2, 8.0], "r²SCAN+rVV10": [-0.39, 0.73, 4.8, 6.2, 7.1], "optB88-vdW": [-0.5, 0.66, 5.6, 6.8, 7.7], "RPBE": [-0.56, 0.68, 5.4, 6.7, 7.6], "bonds_at_the_saddle": "C–H 1.76 Å", "log10_prefactor": 12.7}, {"step": "CH3CHCH2* → CH3CHCH2(g)", "times": "4", "rev-vdW-DF2": [1.91, 1.91, -1.7, 1.7, 4.1], "r²SCAN+rVV10": [2.26, 2.26, -5.4, -1.3, 1.5], "optB88-vdW": [1.89, 1.89, -1.5, 1.9, 4.2], "RPBE": [1.06, 1.06, 7.4, 9.2, 10.5], "log10_prefactor": 18.5}, {"step": "Cl* + H* → HCl*", "times": "4", "rev-vdW-DF2": [1.55, 1.62, -3.3, -0.4, 1.6], "r²SCAN+rVV10": [1.82, 1.88, -6.1, -2.7, -0.3], "optB88-vdW": [1.58, 1.67, -3.8, -0.8, 1.3], "RPBE": [1.44, 1.62, -3.2, -0.3, 1.7], "bonds_at_the_saddle": "Cl–H 1.50 Å", "log10_prefactor": 13.9}, {"step": "HCl* → HCl(g)", "times": "4", "rev-vdW-DF2": [11.7, 12.0, 12.2], "r²SCAN+rVV10": [0.28, 0.28, 11.2, 11.6, 11.8], "optB88-vdW": [0.26, 0.26, 11.5, 11.8, 12.1], "RPBE": [-0.13, 0.0, 13.0, 13.1, 13.1], "log10_prefactor": 14.1}, {"step": "H* + N* → NH*", "times": "4", "rev-vdW-DF2": [-0.16, 1.19, 0.9, 3.1, 4.6], "r²SCAN+rVV10": [-0.1, 1.38, -1.1, 1.4, 3.2], "optB88-vdW": [-0.13, 1.26, 0.2, 2.5, 4.1], "RPBE": [-0.25, 1.2, 0.8, 3.0, 4.5], "bonds_at_the_saddle": "N–H 1.53 Å", "log10_prefactor": 13.6}, {"step": "NH* + H* → NH2*", "times": "4", "rev-vdW-DF2": [0.29, 1.36, -0.4, 2.0, 3.7], "r²SCAN+rVV10": [0.41, 1.58, -2.8, 0.0, 2.0], "optB88-vdW": [0.33, 1.42, -1.1, 1.4, 3.2], "RPBE": [0.21, 1.35, -0.4, 2.0, 3.7], "bonds_at_the_saddle": "N–H 1.54 Å", "log10_prefactor": 13.9}, {"step": "NH2* + H* → NH3*", "times": "4", "rev-vdW-DF2": [0.31, 0.93, 3.9, 5.5, 6.7], "r²SCAN+rVV10": [0.4, 1.02, 2.9, 4.7, 6.0], "optB88-vdW": [0.36, 0.97, 3.4, 5.2, 6.4], "RPBE": [0.22, 0.87, 4.5, 6.1, 7.1], "bonds_at_the_saddle": "N–H 1.46 Å", "log10_prefactor": 13.7}, {"step": "NH3* → NH3(g)", "times": "4", "rev-vdW-DF2": [1.11, 1.11, 5.1, 7.0, 8.2], "r²SCAN+rVV10": [1.31, 1.31, 3.0, 5.2, 6.8], "optB88-vdW": [1.07, 1.07, 5.5, 7.3, 8.5], "RPBE": [0.6, 0.6, 10.5, 11.4, 12.1], "log10_prefactor": 16.7}]}]}, "competing_reactions": {"fastest_steps_of_each_reactant_and_ligand": {"Ni(iPr-amd)2*": [{"step": "Ni(iPr-amd)2* → Ni(iPr-amd)* + iPr-amd*", "values": "as above"}, {"step": "Ni(iPr-amd)2* + H* → Ni(iPr-amd)* + HiPr-amd*", "note": "Its top isn't a converged saddle, but is held where a learned potential's was.", "rev-vdW-DF2": [-1.85, 0.66, 5.2, 6.4, 7.3], "r²SCAN+rVV10": [-1.99, 0.66, 5.3, 6.4, 7.3], "optB88-vdW": [-1.57, 0.96, 2.0, 3.8, 5.0], "RPBE": [0.4, 8.0, 8.7, 9.2], "log10_prefactor": 12.2}, {"step": "Ni(iPr-amd)2* → Ni(CH3CH(CH2)NC(CH3)NCH(CH3)CH3)(iPr-amd)* + H*", "rev-vdW-DF2": [-0.95, 0.97, 3.5, 5.1, 6.3], "r²SCAN+rVV10": [-1.22, 0.93, 4.0, 5.5, 6.6], "optB88-vdW": [-0.81, 1.21, 1.0, 3.0, 4.5], "RPBE": [5.8, 7.0, 7.9], "bonds_at_the_saddle": "C–H 1.64 Å", "log10_prefactor": 13.7}, {"step": "Ni(iPr-amd)2* → Ni(iPr-amd)2(g)", "rev-vdW-DF2": [4.24, 4.24, -22.2, -14.4, -8.9], "r²SCAN+rVV10": [4.64, 4.64, -26.4, -17.9, -11.9], "optB88-vdW": [4.41, 4.41, -24.0, -15.9, -10.2], "RPBE": [13.0, 13.1, 13.1], "log10_prefactor": 22.9}], "SiCl4*": [{"step": "SiCl4* → SiCl4(g)", "rev-vdW-DF2": [0.39, 0.39, 12.1, 12.6, 13.0], "r²SCAN+rVV10": [0.46, 0.46, 11.4, 12.1, 12.5], "optB88-vdW": [0.5, 0.5, 10.9, 11.6, 12.1], "RPBE": [-0.28, 0.0, 13.0, 13.1, 13.1], "log10_prefactor": 16.1}, {"step": "SiCl4* → SiCl3* + Cl*", "values": "as above"}], "H2*": [{"step": "H2* → H2(g)", "values": "as above"}, {"step": "H2* → 2 H*", "values": "as above"}], "iPr-amd*": [{"step": "iPr-amd* → CH3CH(CH3)NCCH3* + CH3CH(CH3)N*", "values": "as above"}, {"step": "iPr-amd* → CH3CH(CH2)NC(CH3)NCH(CH3)CH3* + H*", "rev-vdW-DF2": [-0.49, 0.99, 3.1, 4.7, 5.9], "r²SCAN+rVV10": [-0.66, 1.0, 3.0, 4.6, 5.8], "optB88-vdW": [-0.45, 1.09, 2.1, 3.8, 5.1], "RPBE": [-0.5, 1.13, 1.7, 3.5, 4.8], "bonds_at_the_saddle": "C–H 1.67 Å", "log10_prefactor": 13.4}]}, "the_precursor_alone": {"about": "One dose and purge of the precursor on the clean face at 400 °C, in rev-vdW-DF2's simulation.", "gases_given_off_less_taken_up_per_nm2": {"H2(g)": 7.6, "Ni(iPr-amd)2(g)": -2.6, "CH3CH(CH3)NCHCH3(g)": 1.8, "CH3CCH(g)": 1.3, "CH3CN(g)": 1.2, "CH3CH(CH3)NCCH2(g)": 0.76, "C2H2(g)": 0.41}, "left_on_each_nm2": {"N*": 3.2, "CH2CCH*": 2.6, "SiN(C(CH3)(NCH(CH3)2))(CH(CH3)2)*": 1.6, "Si*": 0.79, "Ni*": 0.48}, "one_of_its_routes": "5 NiSi(s) + Ni(iPr-amd)2(g) → 3 Ni2Si(s) + 2 SiN(C(CH3)(NCH(CH3)2))(CH(CH3)2)*", "steps": [{"step": "Ni(iPr-amd)2(g) → Ni(iPr-amd)2*", "values": "as above"}, {"step": "Ni(iPr-amd)2* → Ni(iPr-amd)* + iPr-amd*", "values": "as above"}, {"step": "Ni(iPr-amd)* → Ni* + iPr-amd*", "values": "as above"}, {"step": "Ni* → Ni(s)", "values": "as above"}, {"step": "2 NiSi(s) → Ni2Si(s) + Si*", "times": "5/2", "reaction_energy_eV": {"rev-vdW-DF2": 0.1, "r²SCAN+rVV10": 0.01, "optB88-vdW": 0.14, "RPBE": 0.05}}, {"step": "iPr-amd* + Si* → SiN(C(CH3)(NCH(CH3)2))(CH(CH3)2)*", "times": "2", "rev-vdW-DF2": [0.24, 4.3, 5.7, 6.7], "r²SCAN+rVV10": [0.35, 0.8, 3.8, 5.3, 6.3], "optB88-vdW": [0.3, 0.89, 2.8, 4.5, 5.6], "RPBE": [0.3, 9.1, 9.7, 10.1], "bonds_at_the_saddle": "N–Si 2.23 Å", "log10_prefactor": 12.3}, {"step": "1/2 Ni(s) + Si* → 1/2 NiSi2(s)", "times": "2", "values": "as above"}, {"step": "2/3 NiSi2(s) → 1/3 Ni2Si(s) + Si*", "times": "3/2", "reaction_energy_eV": {"rev-vdW-DF2": -0.15, "r²SCAN+rVV10": -0.14, "optB88-vdW": -0.12, "RPBE": -0.15}}]}, "by_thermodynamics": {"about": "Each reactant's most favourable overall reaction by itself or with the film, whatever its rate, among the calculated solids and this network's gases, by rev-vdW-DF2's free energy at 300 °C.", "Ni(iPr-amd)2": {"reaction": "39 NiSi(s) + Ni(iPr-amd)2(g) → 20 Ni2Si(s) + Si3N4(s) + 16 SiC(s) + 17 H2(g)", "electronic energy, and free energy at 200, 300 and 400 °C with each gas at 1 bar, in eV": {"rev-vdW-DF2": [-6.09, -18.01, -19.75, -21.46], "r²SCAN+rVV10": [-8.23, -20.15, -21.89, -23.6], "optB88-vdW": [-7.75, -19.67, -21.41, -23.12], "RPBE": [-1.2, -13.12, -14.86, -16.57]}, "agreement": "The functionals agree on the sign at 300 °C, where they differ by up to 7.03 eV, or 36% of its mean size."}, "SiCl4": "none", "H2": "none"}, "decomposition_in_the_gas": {"method": "Single points in Gaussian bases in our DFT code, on PBE0-D3(BJ) structures, for the single steps that a search with the learned potential OrbMol-v2 found likeliest. Saddles have transition-state theory's rates, and bonds that break without one a ceiling, from rejoining at every collision. The rates are for 10 Pa of the vapour in 100 Pa of N2, and are forward ones alone, so less is lost where the products rejoin. Surfaces, chains and routes of several steps aren't counted, and can be far faster. Against 5 measured rates of silanes' and aluminium alkyls' eliminations at high pressure, the rates were off by a mean factor of 18.1 in ωB97M-V, 19.8 in PBE0-D3(BJ) and 86.0 in r²SCAN-D4. As free-energy barriers, in ωB97M-V, 8 differences between them of over 0.2 eV (0.68 on average) were 29% off, and 100% had the right sign. So ωB97M-V missed our pass mark (tenfold, with differences under 50% off and 85% right in sign). No transition metal's rate was checked, nor the slowing at low pressure. These rates aren't in the simulation.", "Ni(iPr-amd)2": {"no_result": "It isn't given here."}, "SiCl4": {"fastest_at_400_°C": "SiCl4 → SiCl3 + Cl", "log10 of a ceiling on the calculated channels' forward rate per second at 200, 300 and 400 °C": {"ωB97M-V": [-33.7, -25.2, -19.3], "PBE0-D3(BJ)": [-31.8, -23.6, -18.0], "r²SCAN-D4": [-31.6, -23.5, -17.9], "ωB97M(2)": [-33.3, -24.9, -19.1], "CCSD(T)": [-32.7, -24.4, -18.6]}}, "H2": {"fastest_at_400_°C": "H2 → 2 H", "log10 of a ceiling on the calculated channels' forward rate per second at 200, 300 and 400 °C": {"ωB97M-V": [-39.8, -31.6, -25.8], "PBE0-D3(BJ)": [-38.0, -30.1, -24.5], "r²SCAN-D4": [-39.4, -31.3, -25.6], "ωB97M(2)": [-39.8, -31.6, -25.8], "CCSD(T)": [-40.2, -31.9, -26.1]}}}}, "simulated_growth": {"about": "Simulated every 25 °C. Growth is the metal's atoms a nm² in the last cycle, and counts from 0.15. It's unlimited, as in chemical vapour deposition, if it's over 30 or if a dose of the precursor by itself still deposits over a quarter as much after 200 to 1,900 s of it, on the shared steps, which lack any traps or routes that this cycle's add. That deposit may then still be changing, by tenfold or more. What one reactant deposits otherwise is named at about that share, and etching is a net loss of the metal. Such rates assume an endless supply of gas. Self-limited growth needn't be saturated, since the cycle may clear the residues that stop a reactant by itself. A window is where growth is self-limited, the metal's share of the deposit is within 9 at.% of the film's, the precursor doesn't go on depositing with its residues, and no foreign solid is named. One is named only if it's favoured at the end of every dose (in unlimited growth, of the precursor's), among the elements and the incomplete set of compounds, nearly all binary, that were calculated. The face also has to hold over one atom a nm² of each of its foreign elements, even if only in whole ligands, so a solid may be favoured within a window too. Of several, the one that gains most for each of its atoms is named, though another may be more stable. Where the cycles swing, and no solid passes that test in all of them, one that passes it in over half of them is named. Wherever growth passed those tests as self-limited, up to five cycles were also run with the precursor's dose 100 times as long, and likewise with that of any co-reactant with Al or Zn. The precursor's part of a deposit is its metal, and that co-reactant's is all the rest. Unless that part was then under 4.5 atoms a nm², or under 7.5 times the usual growth, whole runs followed with the dose 10 and 100 times as long, and one that swings gives its mean. A rise from one length to the next is steep if each usual dose's length adds over 0.15 atoms a nm², and over a quarter of the usual growth. Growth doesn't count as self-limited where that part passes 45 atoms a nm² (80 for the precursor on a metal, with a co-reactant of Si or B, or with one of Al or Zn where the precursor alone deposits under 0.15) with or after a steep rise, even if it then levels off. Where the hundredfold dose gave under 45, but over 13.5 and over 22.5 times the usual growth, a dose 1,000 times as long was run too, which counts only if its own rise is steep. All those runs start from the clean face, which a longer dose can poison sooner, so a rise can be missed. The amounts are given up to 400 °C, and not for the further runs. All four functionals put every checked deposition from a halide, a carbonyl or RuO4 too far uphill, by about half of its enthalpy's mean size, so a lack of growth, or etching, may be false even where they agree.", "doubt": "Any metal from the precursor by itself grows at this compound face's rates, though it would soon cover the face, so such growth may be false. As the precursor lands, a ligand already lets go of much of its hold on the metal, so its binding includes that, and its first barriers aren't those of the whole molecule. Whether a search finds such a form is partly chance, and can make similar precursors' binding differ by over 2 eV. The precursor's carbon has no sink in the model's main runs, so any that stays shuts the face, and limits the growth by assumption. A lack of deposition by the precursor alone, or a window's upper end, is therefore no sign that it's stable. In the other limit, if its carbon can also become graphite with no barrier, which may be too easy, the precursor alone still stops up to 650 °C in rev-vdW-DF2. Other residues, or fragments that don't reach bare C, can still shut the face, so that is no sign of stability either. At 275 °C in optB88-vdW the cycles don't settle, but swing, and their mean is given. Such swings need the model's uniform layer, and may not be real. Near or below the simulated amounts of Ni*, DFT's layers rebuild the face or react, so their saturation is unsure, and a real face may go on reacting.", "rev-vdW-DF2": {"outcomes": {"50 to 200 °C": "no growth of NiSi, with solid Si3N4 favoured", "225 °C": "no growth of NiSi, with solid C favoured", "275 °C": "self-limited growth, off the film's composition", "300 to 425 °C": "self-limited growth, off the film's composition, with solid Si3N4 favoured", "450 °C": "self-limited growth, off the film's composition; a dose converts or removes nearly all of the main solid within reach, so the amounts may depend on that assumed depth", "475 to 500 °C": "self-limited growth, off the film's composition, with solid Si3N4 favoured", "525 to 600 °C": "self-limited growth, off the film's composition", "625 to 650 °C": "unlimited growth, off the film's composition"}, "°C": [100, 150, 200, 250, 300, 350, 400], "Ni in a cycle": [0, 0, 0, 0.42, 0.85, 1.4, 1.6], "Si in a cycle": [0, 0, 0, 0, 0.35, 0.69, 0.82], "Ni from the precursor alone, with no sink for its carbon": [0, 0, 0, 0, 0, 0, 0], "Ni from the precursor alone, if its residues can form solids, and its carbon graphite, with no barrier": [0, 0, 0, 0, 0, 0, 0], "still_changing_in_the_last_cycle": "225 °C", "C left in broken ligands by its first dose": [27, 27, 27, 27, 23, 23, 21], "at_225_°C_where_the_cycles_give_no_growth": {"left_on_each_nm2": {"Ni*": 3.7, "CH2C(CH2)N*": 3.4, "SiN(C(CH3)(NCH(CH3)2))(CH(CH3)2)*": 1.5}, "most_limiting_step": "CH3C(CH)N* → CH3CN* + CH*, in the dose and purge of H2. Its barrier on the bare face is 1.28 eV. Made ten times faster both ways, it raises the growth a few cycles later from 0.044 to 0.34, the most of 36 tried that pile up no residue. Over the last 20 of 200 more cycles the mean growth is 0.51 with that haste, and 0.052 without."}}, "r²SCAN+rVV10": {"outcomes": {"50 to 250 °C": "no growth of NiSi, with solid Si3N4 favoured", "275 to 400 °C": "self-limited growth, off the film's composition, with solid C favoured", "425 to 550 °C": "self-limited growth, off the film's composition, with solid Si3N4 favoured", "575 to 650 °C": "self-limited growth, off the film's composition"}, "°C": [100, 150, 200, 250, 300, 350, 400], "Ni in a cycle": [0, 0, 0, 0.043, 0.62, 0.93, 1.4], "Si in a cycle": [0, 0, 0, 0.021, 0, 0.012, 0.7], "Ni from the precursor alone, with no sink for its carbon": [0.02, 0, 0, 0, 0, 0, 0], "Ni from the precursor alone, if its residues can form solids, and its carbon graphite, with no barrier": [0.02, 0, 0, 0, 0, 0, 0], "still_changing_in_the_last_cycle": "75 and 250 °C", "C left in broken ligands by its first dose": [16, 27, 27, 27, 27, 24, 24], "at_250_°C_where_the_cycles_give_no_growth": {"left_on_each_nm2": {"Ni*": 3.6, "CH2C(CH2)N*": 3.5, "SiN(C(CH3)(NCH(CH3)2))(CH(CH3)2)*": 1.7, "Cl*": 0.42}, "most_limiting_step": "CH3C(CH)N* → CH3CN* + CH*, in the dose and purge of SiCl4. Its barrier on the bare face is 1.32 eV. Made ten times faster both ways, it raises the growth a few cycles later from 0.041 to 0.28, the most of 48 tried that pile up no residue. Over the last 20 of 200 more cycles the mean growth is 0.33 with that haste, and 0.049 without."}}, "optB88-vdW": {"outcomes": {"50 to 250 °C": "no growth of NiSi, with solid Si3N4 favoured", "275 to 550 °C": "self-limited growth, off the film's composition, with solid Si3N4 favoured", "575 to 650 °C": "self-limited growth, off the film's composition"}, "°C": [100, 150, 200, 250, 300, 350, 400], "Ni in a cycle": [0, 0, 0, 0.39, 0.77, 0.85], "Si in a cycle": [0, 0, 0, 0.053, 0.19, 0.38, 0.43], "Ni from the precursor alone, with no sink for its carbon": [0, 0, 0, 0.0053, 0, 0, 0], "Ni from the precursor alone, if its residues can form solids, and its carbon graphite, with no barrier": [0, 0, 0, 0, 0, 0, 0], "still_changing_in_the_last_cycle": "250 °C", "earlier_cycles_that_did_grow_where_the_last_doesn't,_if_ten_or_more": {"250 °C": 35}, "where_the_layer_swings_from_cycle_to_cycle_so_that_the_last_ones'_mean_is_given": "275 °C", "C left in broken ligands by its first dose": [27, 27, 27, 27, 22, 16, 15], "at_250_°C_where_the_cycles_give_no_growth": {"left_on_each_nm2": {"N*": 6.3, "Cl*": 4.4, "Ni*": 4.0, "NiCl*": 0.24}, "most_limiting_step": "Cl* + H* → HCl*, in the dose and purge of H2. Its barrier on the bare face is 1.67 eV. Made ten times faster both ways, it raises the growth a few cycles later from 0.11 to 0.3, the most of 42 tried that pile up no residue. Over the last 20 of 200 more cycles the mean growth is 0.18 with that haste, and 0.11 without."}}, "RPBE": {"outcomes": {"50 to 100 °C": "no growth of NiSi", "125 to 250 °C": "no growth of NiSi, with solid C favoured", "275 to 300 °C": "self-limited growth, off the film's composition", "325 to 650 °C": "no growth of NiSi"}, "°C": [100, 150, 200, 250, 300, 350, 400], "Ni in a cycle": [0.0062, 0.0052, 0.062, 0.035], "Si in a cycle": [0, 0, 0, 0, 0, 0, 0], "Ni from the precursor alone, with no sink for its carbon": [0, 0.026, 0, 0, 0], "Ni from the precursor alone, if its residues can form solids, and its carbon graphite, with no barrier": [0, 0, 0.022, 0, 0, 0], "still_changing_in_the_last_cycle": "175 to 200 and 325 to 450 °C", "earlier_cycles_that_did_grow_where_the_last_doesn't,_if_ten_or_more": {"200 °C": 28, "225 °C": 33, "250 °C": 35, "325 °C": 38, "350 °C": 28}, "C left in broken ligands by its first dose": [3.5, 0.53, 0.39, 0.26], "at_250_°C_where_the_cycles_give_no_growth": {"most_limiting_step": "iPr-amd* → CH3CH(CH3)NCCH3* + CH3CH(CH3)N*, in the dose and purge of SiCl4. Its barrier on the bare face is 0.94 eV. Made ten times faster both ways, it raises the growth a few cycles later from 0.11 to 0.2, the most of 37 tried that pile up no residue. Over the last 20 of 200 more cycles the mean growth is 0.19 with that haste, and 0.11 without."}}, "rev-vdW-DF2, if every adsorbate crowds every other": {"50 to 175 °C": "no growth of NiSi, with solid Si3N4 favoured", "200 to 275 °C": "no growth of NiSi, with solid C favoured", "300 to 325 °C": "unlimited growth, off the film's composition, with solid C favoured", "350 °C": "growth, off the film's composition; the deposit rises steeply with a longer dose of Ni(iPr-amd)2, to several layers", "375 to 550 °C": "self-limited growth, off the film's composition", "575 to 625 °C": "growth, off the film's composition; the deposit rises steeply with a longer dose of Ni(iPr-amd)2, to several layers", "650 °C": "unlimited growth, off the film's composition"}, "rev-vdW-DF2, if a metal atom can join or leave the film with one halogen, as at a kink": {"50 to 200 °C": "no growth of NiSi, with solid Si3N4 favoured", "225 °C": "no growth of NiSi, with solid C favoured", "250 °C": "self-limited growth, off the film's composition, with solid C favoured", "275 °C": "self-limited growth, off the film's composition", "300 to 425 °C": "self-limited growth, off the film's composition, with solid Si3N4 favoured", "450 °C": "self-limited growth, off the film's composition; a dose converts or removes nearly all of the main solid within reach, so the amounts may depend on that assumed depth", "475 to 500 °C": "self-limited growth, off the film's composition, with solid Si3N4 favoured", "525 to 600 °C": "self-limited growth, off the film's composition", "625 to 650 °C": "unlimited growth, off the film's composition"}}, "one_simulated_cycle": {"about": "Cycle 55 of rev-vdW-DF2's simulation at 325 °C, on each nm². Only the largest amounts are given.", "doses": [{"dose": "Ni(iPr-amd)2", "gases_given_off_less_taken_up": {"H2(g)": 3.8, "Ni(iPr-amd)2(g)": -1.2, "CH3CH(CH3)NCHCH3(g)": 1.0, "CH3CH(CH3)NCCH2(g)": 0.81, "CH3CCH(g)": 0.53, "CH3CN(g)": 0.3, "C2H2(g)": 0.27}, "left_after_its_purge": {"Ni*": 5.2, "N*": 5.1, "CH2CCH*": 1.3, "Cl*": 1.1, "NiCl*": 0.51, "SiN(C(CH3)(NCH(CH3)2))(CH(CH3)2)*": 0.34}, "change_in_solids": {"Ni2Si(s)": -1.7, "Ni31Si12(s)": 0.11, "Ni3Si(s)": 0.035}}, {"dose": "SiCl4", "gases_given_off_less_taken_up": {"SiCl4(g)": -0.57}, "left_after_its_purge": {"N*": 5.1, "Ni*": 4.5, "Cl*": 3.2, "CH2CCH*": 1.3, "NiCl*": 0.69, "SiN(C(CH3)(NCH(CH3)2))(CH(CH3)2)*": 0.34}, "change_in_solids": {"Ni2Si(s)": 1.7, "Ni31Si12(s)": -0.093, "Ni3Si(s)": -0.031}}, {"dose": "H2", "gases_given_off_less_taken_up": {"H2(g)": -5.5, "HCl(g)": 2.3, "NH3(g)": 1.8, "C2H4(g)": 0.93, "CH3CHCH2(g)": 0.81, "CH3CN(g)": 0.4, "CH3CH(CH3)NCHCH3(g)": 0.26}, "left_after_its_purge": {"Ni*": 4.4, "N*": 3.3, "Cl*": 1.4, "NiCl*": 0.24, "C*": 0.062}, "change_in_solids": {"Ni2Si(s)": 0.47}}]}, "simulated_window_up_to_400_°C": {"rev-vdW-DF2": "none", "r²SCAN+rVV10": "none", "optB88-vdW": "none", "RPBE": "none", "agreement": "No functional has one.", "rev-vdW-DF2, if every adsorbate crowds every other": "none", "rev-vdW-DF2, if a metal atom can join or leave the film with one halogen, as at a kink": "none", "self-limited growth, without the window's other conditions": {"rev-vdW-DF2": "250 to 400 °C", "r²SCAN+rVV10": "275 to 400 °C", "optB88-vdW": "275 to 400 °C", "RPBE": "275 to 300 °C"}}}